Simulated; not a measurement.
{"formula": "Ba2LaNbO6", "space_group": "C2/m", "property": "point defect", "of": {"defect": "F on O's site", "site": ["O", "4i", 0.2738, 0, 0.2012]}, "method": {"name": "HSE06 supercell at one k-point, with the atoms held where r²SCAN left them after a search in PBEsol, and corrected for its size", "program": "VASP 6.6.1, with our DFT code for the band gap and the permittivities, and pydefect 0.10.1 for the correction"}, "notes": ["Charges from +1 to −1 were calculated, in a supercell of 60 atoms whose images lie 10.5 Å apart. There, at one mean-value k-point, away from Γ, VASP relaxed eleven defect structures with PBEsol, and then, with r²SCAN, the best at each charge that the defect held. A relaxation stops, often at its first step in the second functional, once it is predicted to gain under 4 meV more in the first or 8 meV in the second, and that gain is counted. One that runs out of steps may have up to 50 meV left. The size correction (after Kumagai and Oba) uses a static permittivity of 35 to 61 by axis. Of two sites it is on the one that is lowest at a charge of +1, by 0.05 eV in PBEsol. Its other charges were started only there, and on another site its levels may differ.", "Only the nearest neighbours are listed, so longer bonds may be left out.", "In such a compound of Nb, HSE06's gap may be too wide as well as too narrow, and the levels' depths err with it.", "The remaining notes are on the crystal's structure and ground state.", "In a wide-gap oxide of Ti, V, Nb, Ta, Mo or W, the gap in r²SCAN is typically 0 to 15% below the measured edge of absorption, by our tests."], "caution": "Some of these results are doubtful; see the notes after them.", "values": {"host_band_gap_eV": 4.58, "stable_charges": [1, 0], "further_charges_may_be_stable": true, "transition_levels": [{"charges": "+1/0", "above_valence_band_eV": null, "below_conduction_band_eV": null}]}, "structure": {"cell": {"a": 10.529, "b": 6.092, "c": 6.171, "beta": 125.13}, "sites": [["Ba", "4i", 0.2478, 0, 0.7407], ["La", "2a", 0, 0, 0], ["Nb", "2d", 0, 0.5, 0.5], ["O", "4i", 0.2738, 0, 0.2012], ["O", "8j", 0.0402, 0.2687, 0.3152]], "relaxed_in": "r²SCAN", "starting_structure": "a measured one from the Crystallography Open Database"}, "ground_state": {"method": "r²SCAN", "program": "our DFT code", "energy_above_hull_meV_per_atom": 0, "magnetic_order": "none"}, "notes_on_the_results": {"notes": ["VASP then ran HSE06 on two of the defect's structures and on the perfect cell, with the atoms held. Those are the states that were stable in r²SCAN or might become so, and the hybrid hasn't tested any other charge. The valence-band top is the perfect cell's highest level, moved by r²SCAN's step from its k-point to the true top, and the gap of 4.6 eV is HSE06's by our DFT code.", "As the Fermi level rises through the gap, the defect's charge goes from +1 to 0. (+1/0) isn't settled: at a charge of 0, the study in r²SCAN, with self-interaction taken out, traps its electron, and the hybrid binds it less than that study does, and by under 0.6 eV if at all, on a structure from that study. It isn't known whether the defect can turn negative.", "Counting from the valence-band top, the study from r²SCAN's energies, in the same gap, has (+1/0) at 4.22 eV. That study's energy at a charge of 0 isn't plain r²SCAN's, whose self-interaction tends to spread a carrier. The trapped electron's energy is taken from its orbital, as calculated in the same structure without that carrier.", "At a charge of +1, it has 1 Nb at 2.29 Å, 1 La at 2.42 Å and 3 Ba at 2.67 to 3.16 Å, where O had 1 Nb at 2.00 Å, 1 La at 2.39 Å and 3 Ba at 2.69 to 3.09 Å.", "With self-interaction taken out, the study in r²SCAN traps an electron 0.36 eV from the conduction-band bottom, at a charge of 0. Methods can differ by half an eV or more on such a carrier, even on one structure.", "At a charge of −1 the extra electrons spread widely from each of the search's usual starting structures that settled in PBEsol, whose conduction band lies too low. A DX centre isn't ruled out.", "These further numbers aren't settled. A state at a charge of 0 isn't counted, since a carrier is bound less than in r²SCAN with its self-interaction taken out. If it is counted, then by HSE06's own states, at +1 and 0, (+1/0) lies 0.16 eV below the conduction-band bottom.", "No starting structure put a second electron into the first one's distortion, so a state with two may lie lower than any here, which would deepen its level or add one."], "on_the_method": {"known_error": "Twenty donors' levels were 0.13 eV from measured ones on average, but the eight deeper than 0.1 eV were 0.3 off and the worst 1.2."}}, "run_times": {"this_property": ["Our DFT code, r²SCAN single point (10 atoms, 60 k-points): 10 s on 4 vCPUs (Intel Xeon).", "Our DFT code, HSE06 single point with band energies (10 atoms, 3×3×3 k-mesh, bands at 6 k-points): 24 s on 16 vCPUs (AMD EPYC).", "Our DFT code, r²SCAN single point with band energies (10 atoms, 5×5×5 k-mesh, bands at 4 k-points): 19 s on 4 vCPUs (Intel Xeon).", "Our DFT code, r²SCAN DFPT Γ-point phonons, permittivity and Born charges with their ground state (10 atoms, 60 k-points, further k-points of its own for the field's response): 18 s on 16 vCPUs (AMD EPYC).", "pydefect, finite-size charge corrections, 14 runs: 2 to 3 s each on 4 vCPUs, summing to 32 s.", "Its runs, timed or not, include those on the perfect crystal, and the semilocal search for the defect's structures."]}}